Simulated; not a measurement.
{"series": "Al(CH3)3* → Al(CH3)2* + CH3* on NiAl(110)", "what_changes": "the layer that covers the face", "about": "These values are gathered from the members' own records, and the series may have further members that aren't given here. A pair of members is compared in the methods that have both. The methods disagree on it if two put it in opposite orders, each by more than any stated margin, and it's otherwise too close to tell if one is within that margin. Signs are counted likewise. A percentage is null where the mean size is within the margin. Agreement between methods doesn't show that they're right.", "quantities": [{"quantity": "the top above the free molecule, in eV", "methods_and_checks": ["Plane-wave PAW DFT. rev-vdW-DF2 made the structures and vibrations, from starts that learned potentials proposed, and r²SCAN+rVV10, optB88-vdW and RPBE are single points on those structures. optB88-vdW is close kin to rev-vdW-DF2, so their agreement shows little. RPBE has no dispersion, so it binds large fragments too weakly, to the slab and to each other. A star marks what is adsorbed. Energies are electronic, with no zero-point energy unless they say so. PET-MAD ran with D3 dispersion. A covered cell keeps its whole layer, and no barrier to getting through that is counted. Against 15 barriers of small molecules on Ru, Rh, Ir and NiAl, derived from measurements (three are those of functionals that match molecular beams, one of them RPBE), the mean absolute error was 0.41 eV (46% of the mean size) in rev-vdW-DF2, 0.50 (55%) in r²SCAN+rVV10, 0.35 (39%) in optB88-vdW and 0.16 (18%) in RPBE. On average rev-vdW-DF2 put the 7 from the gas 0.56 eV (77%) too low, the 5 splittings on the surface 0.29 eV (31%) too low and the 3 recombinations 0.28 eV (22%) too high. In rev-vdW-DF2, 29 differences between them of over 0.2 eV (0.87 on average) were 58% off, and 86% had the right sign. So rev-vdW-DF2 missed our pass mark (0.2 eV and 25%, with differences under 50% off and 85% right in sign). RPBE met it. Trends between faces are barely tested. No measured case had a halogen, a precursor or a large ligand, or was on Mo or a silicide. That check is of clean faces. Among spectators only two values were checked, water's binding among O on Ru and CO's barrier to burning among O on Rh (with 0.44 of a layer, against the measured 0.5), and the mean absolute error was 0.18 eV (20% of the mean size) in rev-vdW-DF2, 0.33 (37%) in r²SCAN+rVV10, 0.18 (21%) in optB88-vdW and 0.27 (30%) in RPBE. These are too few for a pass."], "members": [{"member": "none", "rev-vdW-DF2": -0.78, "r²SCAN+rVV10": -1.02, "optB88-vdW": -0.73, "RPBE": 0.24}, {"member": "iPr-amd*, 1 in the cell, or 0.6 a nm² (iPr-amd is N,N'-diisopropylacetamidinate, C8H17N2)", "rev-vdW-DF2": -0.82, "r²SCAN+rVV10": -1.04, "optB88-vdW": -0.81, "RPBE": 0.41}, {"member": "acac*, 2 in the cell, or 1.2 a nm² (acac is acetylacetonate, C5H7O2)", "rev-vdW-DF2": -0.87, "r²SCAN+rVV10": -1.05, "optB88-vdW": -0.86, "RPBE": 0.3}, {"member": "dmap*, 2 in the cell, or 1.2 a nm² (dmap is 1-dimethylamino-2-propoxide, C5H12NO)", "note": "Its own record lists doubts. ", "r²SCAN+rVV10": -0.91, "optB88-vdW": -0.57, "RPBE": 0.77}, {"member": "iPr-amd*, 2 in the cell, or 1.2 a nm² (iPr-amd is N,N'-diisopropylacetamidinate, C8H17N2)", "note": "Its own record lists doubts.", "rev-vdW-DF2": -0.38, "r²SCAN+rVV10": -0.73, "optB88-vdW": -0.3, "RPBE": 1.58}, {"member": "iPr-dad*, 2 in the cell, or 1.2 a nm² (iPr-dad is 1,4-diisopropyl-1,4-diazabutadiene, C8H16N2)", "rev-vdW-DF2": -0.84, "r²SCAN+rVV10": -1.07, "optB88-vdW": -0.87, "RPBE": 0.72}, {"member": "(Cp)*, 3 in the cell, or 1.8 a nm² (Cp is cyclopentadienyl, C5H5)", "rev-vdW-DF2": -0.66, "r²SCAN+rVV10": -0.85, "optB88-vdW": -0.66, "RPBE": 0.47}, {"member": "PF3*, 2 in the cell, or 2.1 a nm²", "rev-vdW-DF2": -0.75, "r²SCAN+rVV10": -1.0, "optB88-vdW": -0.74, "RPBE": 0.62}, {"member": "acac*, 4 in the cell, or 2.4 a nm² (acac is acetylacetonate, C5H7O2)", "rev-vdW-DF2": -0.33, "optB88-vdW": -0.39, "RPBE": 1.47}, {"member": "dmap*, 4 in the cell, or 2.4 a nm² (dmap is 1-dimethylamino-2-propoxide, C5H12NO)", "note": "Its own record lists doubts. ", "rev-vdW-DF2": -0.14, "r²SCAN+rVV10": -0.35, "optB88-vdW": -0.27, "RPBE": 1.27}, {"member": "(EtCp)*, 5 in the cell, or 3.0 a nm² (EtCp is ethylcyclopentadienyl, C7H9)", "note": "Its own record lists doubts. ", "r²SCAN+rVV10": 0.22, "optB88-vdW": -0.23, "RPBE": 0.78}, {"member": "Me-amd*, 5 in the cell, or 3.0 a nm² (Me-amd is N,N'-dimethylacetamidinate, C4H9N2)", "note": "Its own record lists doubts.", "rev-vdW-DF2": 0.66, "r²SCAN+rVV10": 0.25, "optB88-vdW": 0.72, "RPBE": 3.54}, {"member": "CH2CHCH2*, 3 in the cell, or 3.2 a nm²", "note": "Its own record lists doubts.", "rev-vdW-DF2": -0.31, "r²SCAN+rVV10": -0.57, "optB88-vdW": -0.31, "RPBE": 1.45}, {"member": "PF3*, 3 in the cell, or 3.2 a nm²", "note": "Its own record lists doubts.", "rev-vdW-DF2": -0.4, "r²SCAN+rVV10": -0.72, "optB88-vdW": -0.42, "RPBE": 1.38}, {"member": "(Cp)*, 6 in the cell, or 3.7 a nm² (Cp is cyclopentadienyl, C5H5)", "note": "The saddle's mode hardly changes the reacting Al–C distance, so it's mainly another motion, such as a turn, a slide or an approach to the slab. Its own record lists doubts.", "rev-vdW-DF2": 0.57, "r²SCAN+rVV10": 0.57, "optB88-vdW": 0.37, "RPBE": 1.96}, {"member": "CO*, 4 in the cell, or 4.3 a nm²", "rev-vdW-DF2": -0.77, "r²SCAN+rVV10": -1.0, "optB88-vdW": -0.78, "RPBE": 0.6}, {"member": "CH3*, 5 in the cell, or 5.3 a nm²", "note": "Its own record lists doubts.", "rev-vdW-DF2": -0.78, "r²SCAN+rVV10": -0.98, "optB88-vdW": -0.83, "RPBE": 0.61}, {"member": "CH3*, 7 in the cell, or 7.5 a nm²", "note": "Its own record lists doubts. ", "rev-vdW-DF2": 0.55, "r²SCAN+rVV10": 0.4, "optB88-vdW": 0.53, "RPBE": 2.35}, {"member": "Cl*, 7 in the cell, or 7.5 a nm²", "note": "Its own record lists doubts.", "r²SCAN+rVV10": -0.15, "RPBE": 1.62}, {"member": "CO*, 8 in the cell, or 8.5 a nm²", "note": "On the lowest proposed path DFT found no saddle, and its start relaxed straight to the products. Its own record lists doubts.", "r²SCAN+rVV10": -0.13, "optB88-vdW": -0.3, "RPBE": 1.52}, {"member": "Al*, 12 in the cell, or 12.8 a nm²", "note": "On the lowest proposed path DFT found no saddle, and its start relaxed straight to the products. Its own record lists doubts.", "rev-vdW-DF2": -1.03, "r²SCAN+rVV10": -1.12, "optB88-vdW": -1.09, "RPBE": -0.33}, {"member": "Ni*, 21 in the cell, or 22.4 a nm²", "note": "Its own record lists doubts.", "rev-vdW-DF2": -2.12, "r²SCAN+rVV10": -2.47, "optB88-vdW": -2.09, "RPBE": -1.07}]}]}